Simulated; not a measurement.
{"formula": "RbErP2O7", "space_group": "P2_1/c", "property": "band gap", "method": {"name": "HSE06, without phonons or spin–orbit coupling", "program": "our DFT code"}, "notes": ["Real 4f levels can lie within the gap, and absorb light below it.", "Coordinates of k are in the reciprocal axes of the conventional cell.", "The remaining notes are on the crystal's structure and ground state.", "Er is calculated as trivalent, with its 4f electrons held in the core, so their moment and levels are left out. Its PAW file is pslibrary's, regenerated with an added f projector that was set by agreement with VASP."], "values": {"band_gap_eV": 6.89, "gap_type": "indirect", "valence_top_at": "zone-boundary point k = (0.5, 0, 0)", "conduction_bottom_at": "Γ", "least_direct_gap_eV": 6.94, "least_direct_gap_at": "Γ"}, "structure": {"cell": {"a": 7.713, "b": 10.877, "c": 8.665, "beta": 105.56}, "sites": [["Rb", "4e", 0.1872, 0.1787, 0.0606], ["Er", "4e", 0.2339, 0.5971, 0.253], ["P", "4e", 0.1298, 0.6006, 0.8178], ["P", "4e", 0.4362, 0.6377, 0.6877], ["O", "4e", 0.0079, 0.5027, 0.7185], ["O", "4e", 0.077, 0.7286, 0.7497], ["O", "4e", 0.1402, 0.5925, 0.9934], ["O", "4e", 0.3295, 0.5706, 0.8022], ["O", "4e", 0.3301, 0.6097, 0.5173], ["O", "4e", 0.3784, 0.0792, 0.767], ["O", "4e", 0.4482, 0.7266, 0.2303]], "relaxed_in": "r²SCAN", "starting_structure": "a calculated one from the Materials Project"}, "ground_state": {"method": "r²SCAN", "program": "our DFT code", "energy_above_hull_meV_per_atom": 0, "band_gap_eV": 5.82, "magnetic_order_without_4f_moments": "none"}, "notes_on_the_results": {"on_the_method": {"known_error": "In our tests on 19 crystals other than halides to which it gave over 6 eV, HSE06 missed the measured gap, mostly an edge of absorption, by 0.65 eV on average, and was usually too narrow."}}, "run_times": {"this_property": ["Our DFT code, HSE06 single point with band energies (44 atoms, 8 k-points, bands at 4 k-points): 4.2 min on 32 vCPUs (AMD EPYC)."]}}